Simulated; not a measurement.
{"formula": "CuSi2P3", "space_group": "Cc", "property": "point defect", "of": {"defect": "O on P's site", "site": ["P", "4a", 0.1176, 0.0832, 0.3729]}, "method": {"name": "HSE06 supercell at one k-point, with the atoms held where r²SCAN left them after a search in PBEsol, and corrected for its size", "program": "VASP 6.6.1, with our DFT code for the band gap and the permittivities, and pydefect 0.10.1 for the correction", "known_error": "Twenty donors' levels were 0.13 eV from measured ones on average, but the eight deeper than 0.1 eV were 0.3 off and the worst 1.2."}, "notes": ["Charges from +1 to −1 were calculated, in a supercell of 48 atoms whose images lie 9.8 Å apart. There, at one mean-value k-point, away from Γ, VASP relaxed 13 defect structures with PBEsol, and then, with r²SCAN, the best at each charge that the defect held. A relaxation stops, often at its first step in the second functional, once it is predicted to gain under 4 meV more in the first or 8 meV in the second, and that gain is counted. One that runs out of steps may have up to 50 meV left. The size correction (after Kumagai and Oba) uses a static permittivity of 12.4 to 13.1 by axis, from our DFT code's perturbation theory with r²SCAN. That functional gives this crystal a direct gap of only 0.52 eV, so the permittivity is a rough one, from a coarse k-mesh that avoids the points of high symmetry. Of three sites it is on the one that is lowest at a charge of +1, by 0.51 and 0.70 eV in PBEsol. Its other charges were started only there, and on another site its levels may differ.", "Only the nearest neighbours are listed, so longer bonds may be left out.", "A shallow level's depth isn't the hybrid's own, since the model takes its mass and permittivity from the study in r²SCAN."], "caution": "Some of these results are doubtful; see the notes after them.", "structure": {"cell": {"a": 6.383, "b": 11.104, "c": 6.389, "beta": 109.06}, "sites": [["Cu", "4a", 0, 0.0859, 0], ["Si", "4a", 0.0054, 0.249, 0.497], ["Si", "4a", 0.4834, 0.0824, 0.4958], ["P", "4a", 0.1176, 0.0832, 0.3729], ["P", "4a", 0.1245, 0.2526, 0.8769], ["P", "4a", 0.1267, 0.4183, 0.374]], "relaxed_in": "r²SCAN", "starting_structure": "a calculated one from the Alexandria database"}, "values": {"host_band_gap_eV": 0.98, "stable_charges": [1, 0], "transition_levels": [{"charges": "+1/0", "above_valence_band_eV": 0.95, "below_conduction_band_eV": 0.03, "kind": "shallow donor"}]}, "ground_state": {"method": "r²SCAN", "program": "our DFT code", "energy_above_hull_meV_per_atom": 0, "magnetic_order": "none"}, "notes_on_the_results": {"notes": ["VASP then ran HSE06 on three of the defect's structures and on the perfect cell, with the atoms held. Those are the states that were stable in r²SCAN or might become so, and the hybrid hasn't tested any other charge. The valence-band top is the perfect cell's highest level, moved by r²SCAN's step from its k-point to the true top, and the gap of 1.0 eV is HSE06's by our DFT code.", "As the Fermi level rises through the gap, the defect's charge goes from +1 to 0. (+1/0) is shallow: no deeper state of its electron was found, and a hydrogen-like model with a calculated band mass of 0.38 free-electron masses binds it by roughly 0.032 eV. No negative state was found to be stable in the gap (though the crossing (+1/−1) lies only 0.16 eV inside the conduction band).", "Counting from the valence-band top, the study from r²SCAN's energies, in the same gap, has (+1/0) shallow, about 0.032 eV from the conduction-band bottom by a hydrogen-like model.", "At a charge of +1, it has 2 Si at 1.69 Å, where P had 2 Si at 2.21 Å and 2 Cu at 2.26 Å (of which 2 Cu are now 3.00 to 3.14 Å away), and lies 0.8 Å off the site.", "In HSE06 some of the charge is in a band at a charge of 0, so that state is left out.", "These further numbers aren't settled. A state at a charge of 0 isn't counted, since some of the charge is in a band. If it is counted, then by HSE06's own states, at +1, 0 and −1, (+1/0) lies 0.02 eV inside the conduction band. The energy of so spread an electron depends on the cell. At its one k-point, the perfect crystal's lowest empty level lies 0.37 eV above the conduction-band bottom, and the electron gains up to 0.15 eV by exchange with itself.", "The remaining notes are on the crystal's structure and ground state.", "At its size, the gap in r²SCAN is typically 20 to 40% too narrow, by our tests, and can be under half the real one."]}, "run_times": {"this_property": ["Our DFT code, r²SCAN single point (12 atoms, 36 k-points): 8 s on 4 vCPUs (AMD EPYC).", "Our DFT code, HSE06 single point with band energies (12 atoms, 80 k-points, bands at 4 k-points): 1.9 min on 16 vCPUs (AMD EPYC).", "Our DFT code, r²SCAN single point with band energies (12 atoms, 100 k-points, bands at 4 k-points): 13 s on 4 vCPUs (AMD EPYC).", "Our DFT code, r²SCAN DFPT permittivity and Born charges with their ground state (12 atoms, 36 k-points): 66 s on 16 vCPUs (AMD EPYC).", "Our DFT code, r²SCAN DFPT Γ-point phonons with their ground state (12 atoms, 36 k-points): 7.7 min on 16 vCPUs (AMD EPYC).", "pydefect, finite-size charge corrections, 14 runs: 2 to 3 s each on 4 vCPUs (AMD EPYC), summing to 30 s.", "Its runs, timed or not, include those on the perfect crystal, and the semilocal search for the defect's structures."]}}